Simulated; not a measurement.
{"formula": "Ba5Ta2O9(O2)", "space_group": "C2/c", "property": "band gap under pressure", "method": {"name": "r²SCAN, from cells of slightly less and more volume with the shape and atoms relaxed, at 0 K", "program": "dft", "known_error": "In our tests of r²SCAN on nine mostly stiff crystals without moments, the gap's dE/d ln V was on average 1.0 eV from the measured one and its dE/dP 7 meV per GPa, though a soft crystal's error per GPa can be many times that."}, "notes": ["The slopes leave out spin–orbit coupling, which can change them.", "The remaining notes are on the crystal's structure and ground state.", "In a wide-gap oxide of Ti, V, Nb, Ta, Mo or W, the gap in r²SCAN is typically 0 to 15% below the measured edge of absorption, by our tests."], "caution": "Some of these results are doubtful; see the notes after them.", "structure": {"cell": {"a": 6.081, "b": 10.473, "c": 18.379, "beta": 91.6}, "sites": [["Ba", "4e", 0, 0.1628, 0.25], ["Ba", "8f", 0.0013, 0.4992, 0.3615], ["Ba", "8f", 0.0102, 0.1641, 0.4771], ["Ta", "8f", 0.0086, 0.1674, 0.6702], ["O", "4e", 0, 0.6859, 0.25], ["O", "8f", 0.0271, 0.0067, 0.6234], ["O", "8f", 0.1055, 0.4635, 0.5008], ["O", "8f", 0.2069, 0.2438, 0.8925], ["O", "8f", 0.2187, 0.0972, 0.757], ["O", "8f", 0.2403, 0.256, 0.3722]], "relaxed_in": "r²SCAN", "starting_structure": "a guess, made by putting other elements into another crystal's structure, and relaxing or resizing it with learned potentials"}, "values": {"gap_slope_with_pressure_meV_per_GPa": 2.5, "gap_slope_with_log_volume_eV": -0.2, "least_direct_gap_slope_with_log_volume_eV": -0.31, "hydrostatic_bulk_modulus_GPa": 80.9}, "ground_state": {"method": "r²SCAN", "program": "dft", "energy_above_hull_meV_per_atom": 0, "band_gap_eV": 3.54, "band_gap_with_spin_orbit_eV": 3.52, "magnetic_order": "none"}, "notes_on_the_results": {"notes": ["With 2% less and more volume (steps of 0.02 in ln V), and the shape and atoms relaxed, the pressure changes by +1.70 and −1.54 GPa, which is a bulk modulus of 80.9 GPa. Each 1% of volume changes a by 0.42%, b by 0.41% and c by 0.18%, and the angles too.", "The r²SCAN gap changes by +4 meV when squeezed and by −4 meV when stretched, so dE/d ln V is −0.20 eV and dE/dP is 2.5 meV per GPa.", "The least direct gap changes by +7 meV when squeezed and by −6 meV when stretched, so its dE/d ln V is −0.31 eV and its dE/dP is 3.9 meV per GPa.", "A slope of under 1 eV in the volume is within the method's error, so even its sign is unsure."]}, "run_times": {"this_property": ["r²SCAN relaxation in a fixed cell, 7 runs (36 atoms, 64 k-points): from 41 s (4 steps) to 2.4 min (6 steps) on 16 vCPUs, summing to 8.0 min.", "r²SCAN single point with band energies, 3 runs (36 atoms, 24 k-points): from 16 s (bands at 26 k-points) to 18 s (bands at 33 k-points) on 16 vCPUs (AMD EPYC), summing to 51 s.", "Together these used 2.4 vCPU-hours."]}}